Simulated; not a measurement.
{"step": "Al(hfac)* → Al* + hfac*", "abbreviations": {"hfac": "hexafluoroacetylacetonate, C5HO2F6"}, "face": "Rh(111)", "about": "Part of a network of reactions for the thermal atomic layer deposition of Rh on itself. The slab was cut from the crystal at rev-vdW-DF2's lattice (a = 3.811 Å), and is 6.6 Å thick, with its lowest 50% of atoms held. In rev-vdW-DF2's tests of this slab with Cl, CO and an adatom, a finer k-mesh than the energies' moved an energy of adsorption by up to 0.01 eV (0.6%), a wider cell (where the site was the same) by 0.04 eV (2.1%), and more held layers by 0.06 eV (3.0%), where the percentages are of those energies' mean size. The clean slab has no moment in rev-vdW-DF2, but r²SCAN+rVV10 has a magnetic state that is 3 meV an atom lower, which isn't used.", "method": "Plane-wave PAW DFT in our DFT code. rev-vdW-DF2 made the structures and vibrations, from starts that learned potentials proposed, and r²SCAN+rVV10, optB88-vdW and RPBE are single points on those structures. optB88-vdW is close kin to rev-vdW-DF2, so their agreement shows little, and RPBE has no dispersion, so it binds large fragments too weakly. A star marks what is adsorbed. Each fragment is alone in its cell on a clean face, where a film that grows is crowded and rough. Energies are electronic, with no zero-point energy unless they say so. The slab is Rh100, with its lowest 50 atoms held, in a cell of 1.57 nm² by 25 Å, with a dipole correction. Its k-mesh is 2×2 shifted for structures and 3×3 for energies, which are extrapolated from a Gaussian smearing of 0.2 eV. Each energy had a search for lower electronic states. rev-vdW-DF2's also tested for a magnet, and the other methods have spin only where it found one. Wavenumbers are with the slab held still, so by the reduced mass the stretch of a bond to one of its atoms is too low, by up to about half where that atom is much the lighter. Reactants and products are each at their lowest found, and apart, from runs that aren't among those timed here. Atoms count as bonded within 1.22 times the sum of their covalent radii plus 0.1 Å, and hollows of different stacking aren't told apart.", "search": "The learned potential PET-MAD began 32 scans, and refined the lowest, which it also tried at 24 other places. Another learned potential climbed from 32 copies of the lowest tops. DFT tried 2 of the lowest paths, and a lower one may exist. Moves between sites and conformers are taken to be faster than the step. One calculator jumped between all these structures, which is the likely cause of any warning on its trajectory's energy.", "known_errors": ["Against 15 barriers of small molecules on Ru, Rh, Ir and NiAl, derived from measurements (three are those of functionals that match molecular beams, one of them RPBE), the mean absolute error was 0.41 eV (46% of the mean size) in rev-vdW-DF2, 0.50 (55%) in r²SCAN+rVV10, 0.35 (39%) in optB88-vdW and 0.16 (18%) in RPBE. On average rev-vdW-DF2 put the 7 from the gas 0.56 eV (77%) too low, the 5 splittings on the surface 0.29 eV (31%) too low and the 3 recombinations 0.28 eV (22%) too high. In rev-vdW-DF2, 29 differences between them of over 0.2 eV (0.87 on average) were 58% off, and 86% had the right sign. So rev-vdW-DF2 missed our pass mark (0.2 eV and 25%, with differences under 50% off and 85% right in sign). RPBE met it. Trends between faces are barely tested. No measured case had a halogen, a precursor or a large ligand, or was on Mo or a silicide.", "In all 26 whole reactions that were checked against tabulated enthalpies (of metal halides, carbonyls and RuO₄), all four methods put the way from the gaseous precursor to the film too far uphill, by a mean 1.6 to 1.9 eV a molecule (47% to 57% of the mean size). Their spread doesn't show this error, and how it's shared among the steps is unknown.", "A random 162 steps were searched again on PET-MAD alone, about three times as hard and from another seed. In rev-vdW-DF2 its top was over 0.1 eV lower (about 14% of a typical barrier) in 24, and that much higher in 11. Only 10 of the lower ones were converged saddles that lead to the products, and those were at most 0.5 eV lower.", "As a test of the program alone, VASP made r²SCAN+rVV10 single points on the same structures for 1099 steps of smaller fragments without spin. Its barriers differed from our DFT code's by a mean 0.004 eV (0.6% of their mean size), and by at most 0.03."], "outcome": "The top is a saddle that was converged on DFT's forces, with a negative curvature along its mode. DFT relaxations from its two sides gave the structures before and after it. Those could stop at 0.05 eV/Å, so either may be a shelf and no true minimum.", "top_above_the_reactants_eV": {"rev-vdW-DF2": 1.45, "r²SCAN+rVV10": 1.6, "optB88-vdW": 1.51, "RPBE": 1.59, "range": "0.15 eV, 10% of their mean size (0.15 eV without RPBE)"}, "reaction_energy_eV": {"rev-vdW-DF2": 1.2, "r²SCAN+rVV10": 1.25, "optB88-vdW": 1.27, "RPBE": 1.32, "range": "0.12 eV, 10% of their mean size (0.07 eV without RPBE)", "signs": "agree"}, "rates": {"about": "By transition-state theory, at kT/h over the highest in free energy of the top and the two sides, with no tunnelling, diffusion or count of equivalent paths. Where two fragments meet, a constant is per site, and is to be multiplied by both coverages. The adsorbate's atoms vibrate harmonically on a rigid slab, with imaginary modes and those under 50 cm⁻¹ raised to that, which understates the entropy of what is loosely bound.", "°C": [200, 300, 400], "forward": {"rev-vdW-DF2_zero_point_change_to_the_top_eV": -0.04, "rev-vdW-DF2_prefactor_over_the_top_at_300_°C_per_s": "8.2e+12", "log10_rate_constant_per_s": {"rev-vdW-DF2": [-2.2, 0.5, 2.4], "r²SCAN+rVV10": [-3.7, -0.8, 1.3], "optB88-vdW": [-2.8, 0.0, 2.0], "RPBE": [-3.6, -0.7, 1.3], "range": [1.5, 1.3, 1.1], "range_without_RPBE": [1.5, 1.3, 1.1]}}, "backward": {"rev-vdW-DF2_zero_point_change_to_the_top_eV": -0.01, "rev-vdW-DF2_prefactor_over_the_top_at_300_°C_per_s": "5.4e+12", "log10_rate_constant_per_s": {"rev-vdW-DF2": [10.2, 10.7, 11.0], "r²SCAN+rVV10": [9.2, 9.8, 10.3], "optB88-vdW": [10.3, 10.8, 11.1], "RPBE": [9.9, 10.5, 10.8], "range": [1.1, 1.0, 0.8], "range_without_RPBE": [1.1, 1.0, 0.8]}}}, "in_rev-vdW-DF2": {"apart": {"Al(hfac)*": "Al to 3 Rh; C to 1 Rh (×3); O to 1 Rh", "Al*": "Al to 3 Rh", "hfac*": "O to 1 Rh; C to 1 Rh (×3); O to 2 Rh"}, "along_the_path": {"before": {"eV_against_the_top_on_the_structures_mesh": -1.46, "parting_Al1–O2_Å": 1.79, "bonded": "Al to 3 Rh; C to 1 Rh (×3); O to 1 Rh"}, "top": {"eV_against_the_top_on_the_structures_mesh": 0.0, "parting_Al1–O2_Å": 2.95, "bonded": "Al to 4 Rh; O to 2 Rh; C to 1 Rh (×3); O to 1 Rh"}, "after": {"eV_against_the_top_on_the_structures_mesh": -0.2, "parting_Al1–O2_Å": 3.76, "bonded": "Al to 3 Rh; O to 2 Rh; C to 1 Rh (×3); O to 1 Rh"}}, "at_the_top": {"bonds_to_the_slab_Å": {"Al1–Rh(s)": [2.38, 2.39, 2.81, 3.16], "O2–Rh(s)": [2.13, 2.37], "C3–Rh(s)": [2.1], "C4–Rh(s)": [2.19], "C6–Rh(s)": [2.17], "O7–Rh(s)": [2.08]}, "own_bonds_Å": {"O2–C3": 1.37, "C3–C4": 1.48, "C4–C6": 1.45, "C6–O7": 1.33, "C6–C8": 1.54, "C8–F9": 1.36, "C8–F10": 1.35, "C8–F11": 1.36, "C3–C12": 1.54, "C12–F13": 1.35, "C12–F14": 1.36, "C12–F15": 1.35}, "bader_charge_e": 0.01, "bader_charges_e": {"Al1": 1.14, "O2": -0.97, "C3": 0.52, "C4": -0.09, "C6": 0.64, "O7": -0.99, "C8": 1.73, "F9": -0.64, "F10": -0.61, "F11": -0.64, "C12": 1.74, "F13": -0.64, "F14": -0.61, "F15": -0.64}, "work_function_eV": {"clean": 5.42, "with_it": 5.45}, "d_band_centre_of_the_bonded_atoms_when_clean_eV": -1.77, "largest_move_of_a_slab_atom_Å": 0.17, "wavenumbers_cm-1": "61i 43 54 58 60 63 81 98 150 188 189 209 226 228 282 292 301 357 364 407 437 451 487 508 543 557 610 638 681 721 766 790 891 964 1009 1056 1069 1083 1096 1157 1187 1199 1272 1383 3056", "structure_Å": "Al1 0.00 0.00 1.93; O2 -1.61 -2.47 1.82; C3 -1.73 -3.82 2.00; C4 -3.08 -4.42 2.12; H5 -3.06 -5.41 2.58; C6 -4.38 -3.78 2.17; O7 -4.64 -2.49 2.01; C8 -5.41 -4.48 3.08; F9 -6.69 -4.21 2.72; F10 -5.25 -4.04 4.35; F11 -5.28 -5.84 3.10; C12 -0.77 -4.31 3.09; F13 -0.73 -5.67 3.17; F14 -1.17 -3.85 4.31; F15 0.50 -3.87 2.90; Rh(s) 1.43 0.18 0.03; Rh(s) 0.01 2.52 0.03; Rh(s) 0.00 -2.14 0.11; Rh(s) -1.38 0.23 0.00; Rh(s) -2.68 -2.08 0.01; Rh(s) -1.32 -4.52 0.06; Rh(s) -4.05 -4.55 0.16; Rh(s) -5.36 -2.16 0.09"}}, "notes": ["Whatever has over nine atoms other than H is in a wider cell than the rest. Each energy is taken against its own cell's clean slab."], "run_times": ["a search for a fragment's poses with the learned potential PET-MAD (115 atoms): 1,010 s on 16 vCPUs (AMD EPYC).", "a search for a step's saddles with the learned potential PET-MAD (115 atoms): 1,519 s on 16 vCPUs (Intel Xeon).", "rev-vdW-DF2 search for a saddle and its ends in our DFT code, with the learned potential PET-MAD choosing the steps, 2 runs (115 atoms): 2,134 to 2,981 s each on 16 vCPUs (AMD EPYC, Intel Xeon).", "rev-vdW-DF2 relaxation of a slab in our DFT code (100 atoms): 59 s on 16 vCPUs (AMD EPYC).", "rev-vdW-DF2 single point on a slab in our DFT code, with a search for lower electronic states, 3 runs (100 to 115 atoms): 37 to 1,439 s each on 16 vCPUs (AMD EPYC, Intel Xeon).", "r²SCAN+rVV10 single point on a slab in our DFT code, with a search for lower electronic states, 2 runs (100 to 115 atoms): 352 to 2,276 s each on 16 vCPUs (AMD EPYC, Intel Xeon).", "optB88-vdW single point on a slab in our DFT code, with a search for lower electronic states, 2 runs (100 to 115 atoms): 75 to 476 s each on 16 vCPUs (AMD EPYC, Intel Xeon).", "RPBE single point on a slab in our DFT code, with a search for lower electronic states, 2 runs (100 to 115 atoms): 57 to 100 s each on 16 vCPUs (AMD EPYC, Intel Xeon).", "searches for saddles and their ends with a learned potential, and not DFT (115 atoms): 27 s on one shared H100.", "rev-vdW-DF2 force constants of an adsorbate by finite differences in our DFT code, 3 runs (115 atoms): 1,242 to 2,203 s each on 16 vCPUs (AMD EPYC, Intel Xeon)."]}